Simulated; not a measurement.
{"molecule": "TiEtCl2", "what": "How dichloro(ethyl)titanium ionises, takes up an electron and breaks into ions, in the gas", "formula": "C2H5Cl2Ti", "ligands": {"Et": "ethyl"}, "about": "Each species is calculated as one molecule in vacuum, in its lowest form found. Molecules are chosen to fill series, and some have never been made.", "note": "TiEtCl2 has 1 further Ti–C contact at a bonding distance (2.44 Å) and 1 further Ti–H contact at a bonding distance (2.06 Å).", "series": ["The ions of MEtCl2, in the gas", "The ions of TiCl2X, in the gas", "The ions of TiEtClₙ, in the gas", "Ions by the loss of Et from MEtCl2, in the gas", "Ions by the loss of X from TiCl2X, in the gas", "Ions by the loss of Et from TiEtClₙ, in the gas", "Ions by the loss of Cl from MEtCl2, in the gas", "Ions by the loss of Cl from TiCl2X, in the gas", "Ions by the loss of Cl from TiEtClₙ, in the gas"], "method": {"program": "PySCF 2.15.1, with density fitting. Our own code converges most of its orbitals, by direct minimisation, moves the atoms, and does some of its sums in a faster order.", "structures": "Relaxed in ωB97X-D3(BJ) and def2-TZVP (def2-SVP on C and H past 12 atoms), with core potentials beyond Kr, and with diffuse s and p functions for an anion. Differences of its forces gave the harmonic vibrations. Hirshfeld's charges and spins rest on spherical, spin-restricted Hartree–Fock atoms in their ground configurations, with fractional fillings.", "search": "A neutral's shapes, conformers and spins were searched with the learned potential OrbMol-v2, and then with DFT. Each ion was relaxed in its likely spins, first in def2-SVP, from the neutral's structure, from forms that the potential proposed and, with up to 8 atoms, from stretched and bent ones. It's the lowest form that any start reached, even if its bonds changed. Other isomers weren't searched for, and may lie lower. For TiEtCl⁻, a low form with other bonds that the search had passed over was then tried in ωB97M-V. Whatever its spin, such a further form is given only if, with the shared terms, it's over 0.05 eV below the first in ωB97M-V, and below it in another functional too.", "energies": "Differences of single points on those structures, with all electrons and scalar relativity (X2C), in x2c-TZVPPall with diffuse s, p and d functions (on H, x2c-TZVPall with a diffuse s). Each electronic state is the lowest found in ωB97X-D3(BJ), and the other methods start from it. Open shells are unrestricted, and so is a singlet where that was found to lower it. The main method is ωB97M-V, whose VV10 term is added after convergence, and B2GP-PLYP is a double hybrid. Each species has the spin that is lowest in ωB97M-V, unless all three other functionals put another lower. PBE0, and r²SCAN more so, tend to spread a hole or an extra electron too widely, which makes such ions too stable. An anion counts only if it holds its electron, in ωB97M-V and at its own structure, since the energy of one that doesn't depends on the basis.", "CCSD(T)": "On BHandHLYP's determinant of the same state, in x2c-QZVPPall with diffuse s to f functions (on H, x2c-TZVPPall with diffuse s and p). The empty orbitals are cut to the natural ones with fillings over about 10⁻⁴, and MP2 adds the rest. The valence is correlated, with the outer core of groups 1 to 12 and the filled d shell of groups 13 and 14. It isn't extrapolated to a complete basis.", "shared_terms": "Every method's value includes the same spin–orbit shift, from two-component X2C with Boettger's screening, in a split-valence basis, with 30% exact and 70% non-collinear Slater exchange, whose spin part is scaled where a transition metal's spin would otherwise change. In tests that scaling itself lowered a state by up to 0.14 eV (2% of an ionisation energy), and which states had it isn't recorded. The shift can also miss much of a degenerate level's lowering, which matters most in small radicals of heavy metals. Adiabatic values and thresholds are for 0 K, with the same unscaled zero-point energies. Vertical ones have none. An affinity is positive where the anion lies below the neutral.", "neutrals_whose_search_was_refined_in_PBE0-D3(BJ)_in_dft": ["TiEtCl2", "TiCl2", "C2H5"]}, "checks_against_measurements": ["On 24 measured vertical ionisation energies of transition metals' compounds (d⁰ and d¹⁰ halides and oxides, metallocenes and two carbonyls), ωB97M-V is off by a mean of 0.22 eV (2.3%), which passes the limit of 5% that was set beforehand, as do its trends. It had no case like this one, so this counts as unchecked.", "On 23 measured adiabatic ionisation energies of transition metals' compounds (small oxides, carbonyls, Cp compounds and three monofluorides), ωB97M-V is off by a mean of 0.22 eV (2.9%), which passes the limit of 5% that was set beforehand, as do its trends. It had no case like this one, so this counts as unchecked.", "On 36 measured adiabatic electron affinities of transition metals' compounds (mostly oxides and carbonyls, with only two halides), ωB97M-V is off by a mean of 0.20 eV (9.8%), which passes the limit of 12% that was set beforehand, as do its trends. It had no case like this one, so this counts as unchecked.", "On 14 measured vertical detachment energies (two thirds of them of metal halides' closed-shell anions), ωB97M-V is off by a mean of 0.13 eV (2.7%), but that is too few to judge. It gave no value for 1 more. Its mean signed error is -2.0%, and its largest is 0.22 eV. Its differences between related molecules are 17% off, and 5 of the 5 that are clearly not zero have the right sign. The other methods' mean errors are PBE0-D3(BJ) 11.1% on 14, r²SCAN-D4 15.0% on 14, B2GP-PLYP-D3(BJ) 5.4% on 14, CCSD(T) 1.2% on 14.", "On 16 measured thresholds of dissociative ionisation (of halomethanes, three hydrides and three carbonyls), ωB97M-V is off by a mean of 0.25 eV (2.1%), which passes the limit of 3% that was set beforehand, as do its trends. It had no case like this one, so this counts as unchecked.", "Vertical affinities and the other thresholds have no check of their own."], "check_of_the_search": "120 of these molecules, of up to 25 atoms, were drawn at random and calculated again from other starts, with twice the search. Of 63 main-group ones, 59 kept their ionisation energies and adiabatic affinity within 0.05 eV (about 0.5% of an ionisation energy), and in 1 a value changed by over 0.2 eV or only one search found the ion. Of 57 with a transition metal, 54 kept their ionisation energies and adiabatic affinity within 0.05 eV (about 0.5% of an ionisation energy), and in none a value changed by over 0.2 eV or only one search found the ion.", "check_in_a_second_code": "Psi4 1.11 repeated ωB97M-V's single points for 56 small molecules drawn at random, from its own first guess and with no search for the electronic state. Of 99 adiabatic ionisation energies and affinities, 88 agree within 0.02 eV (about 0.2% of an ionisation energy, or 1% of an affinity), and 9 differ by over 0.1 eV. In 8 of those Psi4's total energies are the higher, as they would be if it stopped in a higher state. The median difference is 0.3 meV. ", "doubts": ["Some of these results are doubtful; see the notes after them."], "ionisation": {"vertical_ionisation_energy": {"eV": {"ωB97M-V": 7.94, "PBE0-D3(BJ)": 7.82, "r²SCAN-D4": 7.55, "B2GP-PLYP-D3(BJ)": 7.66, "CCSD(T)": 7.73}, "agreement": "They agree on its sign, and span 0.39 eV (5% of ωB97M-V's).", "of_which_eV": {"spin–orbit": 0.0}}, "adiabatic_ionisation_energy": {"eV": {"ωB97M-V": 7.72, "PBE0-D3(BJ)": 7.6, "r²SCAN-D4": 7.38, "B2GP-PLYP-D3(BJ)": 7.45, "CCSD(T)": 7.51}, "agreement": "They agree on its sign, and span 0.34 eV (4% of ωB97M-V's).", "of_which_eV": {"zero-point": 0.03, "spin–orbit": 0.0}}, "the_ion's_relaxation_from_the_neutral's_structure_in_ωB97M-V_eV": -0.25, "the_orbital_that_is_emptied_in_ωB97M-V": {"percent_on": {"Ti 3d": 81, "Ti 4s": 8, "beyond the free atoms' filled and partly filled shells": 5}, "rms_radius_Å": 1.2, "without_that_electron_it_is_a": "singlet"}}, "attachment": {"vertical_electron_affinity": {"eV": {"ωB97M-V": 0.9, "PBE0-D3(BJ)": 0.86, "r²SCAN-D4": 0.76, "B2GP-PLYP-D3(BJ)": 0.75, "CCSD(T)": 0.78}, "agreement": "They agree on its sign, and span 0.15 eV (17% of ωB97M-V's).", "of_which_eV": {"spin–orbit": 0.0}}, "adiabatic_electron_affinity": {"the_ion_is": "rearranged", "eV": {"ωB97M-V": 1.52, "PBE0-D3(BJ)": 1.41, "r²SCAN-D4": 1.27, "B2GP-PLYP-D3(BJ)": 1.38, "CCSD(T)": 1.33}, "agreement": "They agree on its sign, and span 0.25 eV (16% of ωB97M-V's).", "of_which_eV": {"zero-point": 0.03, "spin–orbit": 0.0}}, "anion's_vertical_detachment_energy": {"the_ion_is": "rearranged", "eV": {"ωB97M-V": 1.94, "PBE0-D3(BJ)": 1.87, "r²SCAN-D4": 1.74, "B2GP-PLYP-D3(BJ)": 1.81, "CCSD(T)": 1.83}, "agreement": "They agree on its sign, and span 0.20 eV (10% of ωB97M-V's).", "of_which_eV": {"spin–orbit": 0.0}}, "the_ion's_relaxation_from_the_neutral's_structure_in_ωB97M-V_eV": -0.59, "the_extra_electron's_orbital_in_the_relaxed_anion_in_ωB97M-V": {"percent_on": {"Ti 3d": 90, "Cl 3p": 4, "beyond the free atoms' filled and partly filled shells": 5}, "rms_radius_Å": 1.1, "without_that_electron_it_is_a": "doublet"}, "notes": ["TiEtCl2⁻ has 1 stretched or broken Ti–H bond (3.30 Å).", "A spectrum is unlikely to show the adiabatic value, since that form is so unlike the neutral, and a barrier may lie between them."]}, "breaking": {"a_threshold_is": "The least energy that an electron has to bring, for two parts at rest in their lowest forms. An ion can appear later than that, since no barrier or rate of breaking is calculated, and attachment happens only at the molecule's resonances, which aren't calculated either. A negative threshold means that the step gives out energy. To break a bond into neutrals or an ion pair, an electron usually has to excite the molecule first, which can take several eV more than the energy given. Only the breaks that are listed were calculated, and another, such as one within a ligand or the loss of H2 or HX, may need less.", "breaks": [{"parts": [{"species": "TiCl2", "name": "titanium dichloride", "spins": {"TiCl2": "triplet"}, "notes": ["Its ions weren't calculated here."]}, {"species": "C2H5", "name": "ethyl radical", "spins": {"C2H5": "doublet", "C2H5⁺": "singlet", "C2H5⁻": "singlet"}, "in_ωB97M-V_eV": {"adiabatic ionisation energy": 7.99, "adiabatic electron affinity": -0.24}}], "thresholds": [{"bond dissociation energy at 0 K": "TiEtCl2 → TiCl2 + C2H5", "eV": {"ωB97M-V": 2.3, "PBE0-D3(BJ)": 2.32, "r²SCAN-D4": 2.38, "B2GP-PLYP-D3(BJ)": 2.32, "CCSD(T)": 2.51}, "agreement": "They agree on its sign, and span 0.21 eV (9% of ωB97M-V's).", "of_which_eV": {"zero-point": -0.12, "spin–orbit": 0.0}}, {"dissociative ionisation": "e⁻ + TiEtCl2 → TiCl2 + C2H5⁺ + 2 e⁻", "eV": {"ωB97M-V": 10.3, "PBE0-D3(BJ)": 10.49, "r²SCAN-D4": 10.67, "B2GP-PLYP-D3(BJ)": 10.41, "CCSD(T)": 10.6}, "agreement": "They agree on its sign, and span 0.37 eV (4% of ωB97M-V's).", "of_which_eV": {"zero-point": -0.08, "spin–orbit": 0.0}, "dissociation_energy_of_TiEtCl2⁺_into_these_in_ωB97M-V_eV": 2.57}, {"dissociative attachment": "e⁻ + TiEtCl2 → TiCl2 + C2H5⁻", "eV": {"ωB97M-V": 2.55, "PBE0-D3(BJ)": 2.71, "r²SCAN-D4": 2.82, "B2GP-PLYP-D3(BJ)": 2.66, "CCSD(T)": 2.73}, "agreement": "They agree on its sign, and span 0.27 eV (11% of ωB97M-V's).", "of_which_eV": {"zero-point": -0.16, "spin–orbit": 0.0}, "dissociation_energy_of_TiEtCl2⁻_into_these_in_ωB97M-V_eV": 4.07}]}, {"parts": [{"species": "TiEtCl", "name": "chloro(ethyl)titanium", "spins": {"TiEtCl": "triplet", "TiEtCl⁺": "doublet", "TiEtCl⁻": "quartet"}, "in_ωB97M-V_eV": {"adiabatic ionisation energy": 6.8, "adiabatic electron affinity, to TiEtCl⁻ (rearranged)": 0.67}, "notes": ["TiEtCl has 1 further Ti–H contact at a bonding distance (2.10 Å).", "TiEtCl⁻ has 1 stretched or broken Ti–H bond (3.25 Å).", "In ωB97M-V a quartet form of TiEtCl⁻ with the neutral's bonds lies 0.13 eV higher at 0 K, and gives an affinity of 0.54 eV."]}, {"species": "Cl", "name": "chlorine atom", "spins": {"Cl": "doublet", "Cl⁺": "triplet", "Cl⁻": "singlet"}, "in_ωB97M-V_eV": {"adiabatic ionisation energy": 12.99, "adiabatic electron affinity": 3.59}}], "thresholds": [{"bond dissociation energy at 0 K": "TiEtCl2 → TiEtCl + Cl", "eV": {"ωB97M-V": 4.77, "PBE0-D3(BJ)": 4.8, "r²SCAN-D4": 4.94, "B2GP-PLYP-D3(BJ)": 4.85, "CCSD(T)": 4.96}, "agreement": "They agree on its sign, and span 0.19 eV (4% of ωB97M-V's).", "of_which_eV": {"zero-point": -0.06, "spin–orbit": -0.04}}, {"dissociative ionisation": "e⁻ + TiEtCl2 → TiEtCl⁺ + Cl + 2 e⁻", "eV": {"ωB97M-V": 11.58, "PBE0-D3(BJ)": 11.58, "r²SCAN-D4": 11.71, "B2GP-PLYP-D3(BJ)": 11.66, "CCSD(T)": 11.75}, "agreement": "They agree on its sign, and span 0.17 eV (1% of ωB97M-V's).", "of_which_eV": {"zero-point": -0.03, "spin–orbit": -0.04}, "dissociation_energy_of_TiEtCl2⁺_into_these_in_ωB97M-V_eV": 3.85}, {"dissociative ionisation": "e⁻ + TiEtCl2 → TiEtCl + Cl⁺ + 2 e⁻", "eV": {"ωB97M-V": 17.76, "PBE0-D3(BJ)": 17.77, "r²SCAN-D4": 17.97, "B2GP-PLYP-D3(BJ)": 17.74, "CCSD(T)": 17.86}, "agreement": "They agree on its sign, and span 0.23 eV (1% of ωB97M-V's).", "of_which_eV": {"zero-point": -0.06, "spin–orbit": -0.01}, "dissociation_energy_of_TiEtCl2⁺_into_these_in_ωB97M-V_eV": 10.03}, {"dissociative attachment": "e⁻ + TiEtCl2 → TiEtCl⁻ (rearranged) + Cl", "eV": {"ωB97M-V": 4.1, "PBE0-D3(BJ)": 4.07, "r²SCAN-D4": 4.22, "B2GP-PLYP-D3(BJ)": 4.25, "CCSD(T)": 4.3}, "agreement": "They agree on its sign, and span 0.23 eV (6% of ωB97M-V's).", "of_which_eV": {"zero-point": -0.08, "spin–orbit": -0.04}, "dissociation_energy_of_TiEtCl2⁻_into_these_in_ωB97M-V_eV": 5.62}, {"dissociative attachment": "e⁻ + TiEtCl2 → TiEtCl + Cl⁻", "eV": {"ωB97M-V": 1.19, "PBE0-D3(BJ)": 1.28, "r²SCAN-D4": 1.37, "B2GP-PLYP-D3(BJ)": 1.35, "CCSD(T)": 1.43}, "agreement": "They agree on its sign, and span 0.24 eV (20% of ωB97M-V's).", "of_which_eV": {"zero-point": -0.06, "spin–orbit": 0.0}, "dissociation_energy_of_TiEtCl2⁻_into_these_in_ωB97M-V_eV": 2.71}, {"ion pair": "e⁻ + TiEtCl2 → TiEtCl⁺ + Cl⁻ + e⁻", "eV": {"ωB97M-V": 7.99, "PBE0-D3(BJ)": 8.06, "r²SCAN-D4": 8.14, "B2GP-PLYP-D3(BJ)": 8.15, "CCSD(T)": 8.22}, "agreement": "They agree on its sign, and span 0.23 eV (3% of ωB97M-V's).", "of_which_eV": {"zero-point": -0.03, "spin–orbit": 0.0}}]}], "notes": ["Some or all of the channels that give an ion of TiCl2 are missing here, and they may need much less than those given."]}, "structures": [{"species": "TiEtCl2", "spin": "doublet", "⟨S²⟩_in_ωB97M-V": 0.75, "in_ωB97X-D3(BJ)": {"parts": [{"part": "Ti", "count": 1, "Hirshfeld_charge_e": 0.44, "Hirshfeld_spin": 0.95}, {"part": "Et", "count": 1, "distances_Å": {"Ti–C": 2.038}, "Hirshfeld_charge_e": -0.01, "Hirshfeld_spin": 0.04}, {"part": "Cl", "count": 2, "distances_Å": {"Ti–Cl": 2.224}, "Hirshfeld_charge_e": -0.21, "Hirshfeld_spin": 0.0}], "angles_degrees": {"C–Ti–Cl": [114], "Cl–Ti–Cl": [129]}, "zero_point_energy_eV": 1.791, "atoms_Å": "Ti 0.000 0.000 0.000; C -1.288 -0.915 -1.863; C 0.229 -0.774 -1.871; H -1.790 -0.306 -2.614; H -1.635 -1.945 -1.926; H -1.770 -0.556 -0.897; H 0.602 -0.079 -2.621; H 0.758 -1.724 -1.918; Cl 0.031 2.223 0.065; Cl 0.396 -1.463 1.628"}}, {"species": "TiEtCl2⁺", "spin": "singlet", "spins_relaxed": ["singlet", "triplet"], "starts_relaxed": {"by the learned potential": 26, "by DFT": 3}, "in_ωB97X-D3(BJ)": {"parts": [{"part": "Ti", "count": 1, "Hirshfeld_charge_e": 0.69}, {"part": "Et", "count": 1, "distances_Å": {"Ti–C": 1.976}, "Hirshfeld_charge_e": 0.33}, {"part": "Cl", "count": 2, "distances_Å": {"Ti–Cl": 2.127}, "Hirshfeld_charge_e": -0.01}], "angles_degrees": {"C–Ti–Cl": [110, 111], "Cl–Ti–Cl": [121]}, "zero_point_energy_eV": 1.818, "atoms_Å": "Ti 0.000 0.000 0.000; C -1.029 -0.779 -1.987; C 0.349 -0.158 -1.939; H -1.764 -0.174 -2.518; H -1.029 -1.810 -2.338; H -1.521 -0.903 -0.957; H 0.444 0.812 -2.426; H 1.176 -0.834 -2.154; Cl 1.289 -1.288 1.096; Cl -0.255 2.040 0.544"}}, {"species": "TiEtCl2⁻", "spin": "triplet", "⟨S²⟩_in_ωB97M-V": 2.0, "spins_relaxed": ["singlet", "triplet"], "electronic_energies_of_other_low_spins_over_this_one_eV": {"singlet": {"ωB97M-V": 0.23, "PBE0-D3(BJ)": 0.27, "r²SCAN-D4": 0.21, "B2GP-PLYP-D3(BJ)": 0.28, "note": "This is a mixture of spins (⟨S²⟩ is 0.81 in ωB97M-V), so the pure singlet's gap may differ much. It's probably about twice as large."}}, "starts_relaxed": {"by the learned potential": 44, "by DFT": 6}, "in_ωB97X-D3(BJ)": {"parts": [{"part": "Ti", "count": 1, "Hirshfeld_charge_e": 0.18, "Hirshfeld_spin": 1.87}, {"part": "Et", "count": 1, "distances_Å": {"Ti–C": 2.174}, "Hirshfeld_charge_e": -0.38, "Hirshfeld_spin": 0.05}, {"part": "Cl", "count": 1, "distances_Å": {"Ti–Cl": 2.353}, "Hirshfeld_charge_e": -0.39, "Hirshfeld_spin": 0.03}, {"part": "Cl", "count": 1, "distances_Å": {"Ti–Cl": 2.378}, "Hirshfeld_charge_e": -0.42, "Hirshfeld_spin": 0.05}], "angles_degrees": {"C–Ti–Cl": [107, 121], "Cl–Ti–Cl": [131]}, "zero_point_energy_eV": 1.758, "atoms_Å": "Ti 0.000 0.000 0.000; C -1.886 1.167 -2.219; C -0.404 1.110 -1.825; H -2.085 1.723 -3.149; H -2.488 1.637 -1.432; H -2.299 0.160 -2.355; H 0.182 0.662 -2.644; H -0.011 2.133 -1.708; Cl -1.727 -1.045 1.210; Cl 2.346 0.105 0.376"}}], "notes_on_the_results": {"doubts": ["The doublet of TiEtCl⁻ lies too close to its quartet to be sure of its spin."]}, "run_times": ["ωB97X-D3(BJ) relaxations of a neutral species, with its vibrations, and its single points in four functionals and with spin–orbit coupling, and its ions at that structure, its Hartree–Fock orbitals and its dipole in small fields, in PySCF, 4 runs (1 to 10 atoms): 20 to 2,337 s each on 4 vCPUs (AMD EPYC, Intel Xeon).", "CCSD(T) in a quadruple-zeta basis, in PySCF, 6 runs (10 atoms): 276 to 2,651 s each on 16 vCPUs (AMD EPYC, Intel Xeon).", "search over the ions' shapes, conformers and spins, with the learned potential OrbMol-v2, 3 runs (7 to 10 atoms): 40 to 57 s each on 4 vCPUs (AMD EPYC, Intel Xeon).", "ωB97X-D3(BJ) relaxations of a cation, with its vibrations, and its single points in four functionals and with spin–orbit coupling, in PySCF, 4 runs (1 to 10 atoms): 14 to 991 s each on 4 vCPUs (AMD EPYC).", "ωB97X-D3(BJ) relaxations of an anion, with its vibrations, and its single points in four functionals and with spin–orbit coupling, in PySCF, 5 runs (1 to 10 atoms): 13 to 2,251 s each on 4 vCPUs (AMD EPYC, Intel Xeon).", "ωB97X-D3(BJ) relaxations of a neutral species, with its vibrations, and its single points in four functionals and with spin–orbit coupling, in PySCF (3 atoms): 227 s on 4 vCPUs (AMD EPYC).", "CCSD(T) in a quadruple-zeta basis, in PySCF, 7 runs (3 to 9 atoms): 235 to 1,090 s each on 8 vCPUs (AMD EPYC).", "CCSD(T) in a quadruple-zeta basis, in PySCF, 6 runs (1 to 7 atoms): 6 to 39 s each on 4 vCPUs (AMD EPYC).", "search over shapes, conformers and spins, with the learned potential OrbMol-v2 (9 atoms): 40 s on 4 vCPUs (AMD EPYC)."]}